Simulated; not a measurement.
{"formula": "Hf2WAl", "space_group": "P4/mmm", "property": "relaxed structure and formation energy", "method": {"name": "r²SCAN", "program": "dft", "known_error": "On alloys and other crystals with few anions or none in our tests, it missed measured formation enthalpies by 0.05 eV per atom and volumes by 1.5% on average. Its competing phases and elements may have used any of our builds. Put on one zero, their energies agreed within 0.13 meV per atom in nine of ten, but about one magnetic run in fifty ended in another state."}, "notes": ["A learned potential took the relaxation's first steps, and DFT finished it. No distortion of lower symmetry was looked for, except any that an order of spins or orbitals brings, so the crystal may be unstable against one.", "The values with spin–orbit coupling rest on a further run, with no atom moved. All the others leave it out.", "The hull is built from a list of measured and predicted phases of these elements, in the same method. Most of those were relaxed by a learned potential and then loosely by DFT, which in a few left the potential's cell as it was.", "In our tests the cohesive energies of 22 transition metals missed by 0.4 eV per atom on average, and a compound carries its elements' errors in proportion.", "The states at the Fermi level are averaged over about 0.1 eV.", "The formation energy is relative to hcp Hf, bcc W and fcc Al."], "structure": {"cell": {"a": 3.411, "c": 6.408}, "sites": [["Hf", "2g", 0, 0, 0.2393], ["W", "1c", 0.5, 0.5, 0], ["Al", "1d", 0.5, 0.5, 0.5]], "relaxed_in": "r²SCAN", "before_relaxation": {"source": "a calculated one from the Alexandria database", "space_group": "P4/mmm", "cell": {"a": 3.425, "c": 6.412}, "sites": [["Hf", "2g", 0, 0, 0.24], ["W", "1c", 0.5, 0.5, 0], ["Al", "1d", 0.5, 0.5, 0.5]]}}, "values": {"formation_energy_eV_per_atom": -0.233, "energy_above_hull_meV_per_atom": 90, "cohesive_energy_eV_per_atom": 6.3, "band_gap_eV": 0.0, "states_at_fermi_level_per_eV_per_atom": 0.47, "unenhanced_sommerfeld_coefficient_mJ_per_K2_per_mol_of_atoms": 1.1, "density_g_per_cm3": 12.64, "volume_Å3_per_atom": 18.64, "magnetic_order": "none", "formation_energy_with_spin_orbit_eV_per_atom": -0.227, "band_gap_with_spin_orbit_eV": 0.0, "states_at_fermi_level_with_spin_orbit_per_eV_per_atom": 0.48, "dimensions_of_bonding": 3, "is_polar": false, "nearest_neighbours_Å": {"Hf–W": 2.86, "Hf–Al": 2.93}, "neighbours": {"Hf": "4 W at 2.86 Å, 4 Al at 2.93 Å and 6 Hf (1 at 3.07, 1 at 3.34 and 4 at 3.41 Å)", "W": "8 Hf at 2.86 Å, 2 Al at 3.20 Å and 4 W at 3.41 Å", "Al": "8 Hf at 2.93 Å and 2 W at 3.20 Å"}, "shortest_distances_of_other_pairs_Å": {"Al–Al": 3.41}, "lowest_mixture_of_other_formulas": [{"formula": "Hf4Al3", "space_group": "P6/mmm", "share_of_atoms": 0.583, "formation_energy_eV_per_atom": -0.446, "structure_is_from": "the Materials Project"}, {"formula": "HfW2", "space_group": "Fd-3m", "share_of_atoms": 0.375, "formation_energy_eV_per_atom": -0.166, "structure_is_from": "the Materials Project"}, {"formula": "Hf", "share_of_atoms": 0.042}], "energy_above_that_mixture_meV_per_atom": 90}, "notes_on_the_results": {"notes": ["Another structure of this formula, one built by analogy with a form of Ti₂WAl, in space group Fm-3m, lies 53 meV per atom above the crystal.", "No lower state came from starting with parallel or opposed spins."]}, "run_times": {"relaxation_and_ground_state": ["The learned potential PET-MAD, first guess at the structure, which DFT may not use (4 atoms): 14 s on 4 vCPUs (Intel Xeon).", "r²SCAN single point, 10 runs: from 5 s (4 atoms, 400 k-points, light settings) to 20 s (8 atoms, 200 k-points, spin-polarised, light settings) on 4 vCPUs, summing to 1.7 min.", "r²SCAN relaxation (4 atoms, 486 k-points, 6 steps): 11 s on 4 vCPUs (AMD EPYC).", "r²SCAN relaxation (4 atoms, 2,744 k-points, 5 steps): 10 s on 16 vCPUs (AMD EPYC).", "r²SCAN single point with band energies (4 atoms, 576 k-points, bands at 270 k-points): 15 s on 4 vCPUs (Intel Xeon).", "r²SCAN single point with density of states (4 atoms, 1,728 k-points): 20 s on 4 vCPUs (Intel Xeon).", "r²SCAN+SOC single point with density of states (4 atoms, 1,728 k-points): 14 s on 16 vCPUs (AMD EPYC).", "Together these used 17 vCPU-minutes."]}}